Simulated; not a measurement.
{"formula": "Cr2O3", "space_group": "Pbcn", "property": "relaxed structure and formation energy", "method": {"name": "r²SCAN+U (U = 1 eV on Cr)", "program": "dft", "known_error": "On oxides and halides with a U in our tests, it missed measured formation enthalpies by 0.03 eV per atom and volumes by 1% on average. Its competing phases and elements may have used any of our builds. Put on one zero, their energies agreed within 0.13 meV per atom in nine of ten, but about one magnetic run in fifty ended in another state."}, "notes": ["A learned potential took the relaxation's first steps, and DFT finished it. No distortion of lower symmetry was looked for, except any that an order of spins or orbitals brings, so the crystal may be unstable against one.", "The hull is built from a list of measured and predicted phases of these elements, in the same method. Most of those were relaxed by a learned potential and then loosely by DFT, which in a few left the potential's cell as it was.", "The energies of the metals with a U, and of O₂, F₂ and Cl₂, each have a shift that is fitted to measured formation enthalpies.", "A label such as O1 counts that element's sites, in the structure's order.", "The formation energy is relative to Cr's fitted energy and O₂'s fitted energy.", "The relaxed crystal is itself among the listed phases, one from the Materials Project.", "In our tests on oxides, the gap in r²SCAN with a U missed measured ones by 0.5 eV on average, and was about as often too wide as too narrow.", "r²SCAN+U can choose the wrong magnetic order, or give one to a crystal that really has none."], "values": {"formation_energy_eV_per_atom": -2.325, "energy_above_hull_meV_per_atom": 50, "band_gap_eV": 3.0, "gap_is_direct": false, "least_direct_gap_eV": 3.04, "density_g_per_cm3": 5.36, "volume_Å3_per_atom": 9.42, "magnetic_order": "antiferromagnetic", "kind_of_order_is_decided_in_this_method": true, "net_moment_μB_per_formula_unit": 0.0, "dimensions_of_bonding": 3, "is_polar": false, "nearest_neighbours_Å": {"Cr–O": 1.94}, "neighbours": {"Cr": "6 O at 1.94 to 2.03 Å [CrO₆ octahedron, angles 79 to 108°]", "O1": "4 Cr (2 at 1.94 and 2 at 2.03 Å)", "O2": "4 Cr at 1.97 to 2.03 Å"}, "shortest_distances_of_other_pairs_Å": {"Cr–Cr": 2.69}, "lowest_mixture_of_other_formulas": [{"formula": "Cr3O5", "space_group": "C2/c", "share_of_atoms": 0.533, "formation_energy_eV_per_atom": -2.252, "structure_is_by_analogy": true}, {"formula": "Cr3O4", "space_group": "I4_1/amd", "share_of_atoms": 0.467, "formation_energy_eV_per_atom": -2.181, "structure_is_by_analogy": true}], "energy_above_that_mixture_meV_per_atom": -106}, "measured": ["Measured on Cr2O3 (R-3c): band gap 3.3 eV (mostly optical).", "Measured on Cr2O3 (R-3c): band gap 3.4 eV.", "Measured on Cr2O3 (hexagonal, R-3c): density 5.2 g/cm³.", "Measured on Cr2O3 (corundum, R-3c): density 5.21 g/cm³.", "Measured on Cr2O3 (hexagonal, R-3c): density 5.2 g/cm³ (listed as specific gravity).", "Measured on Cr2O3 (R-3c): formation enthalpy -1135 kJ/mol, or -2.353 eV/atom (298.15 K).", "Measured on Cr2O3 (trigonal, R-3c): formation enthalpy -1140 kJ/mol (298 K).", "Measured on Cr2O3 (R-3c): formation enthalpy -1139.7 kJ/mol (298 K).", "Measured on Cr2O3 (corundum, R-3c): smallest direct gap 3.2 eV (film, 300 K, UV-Vis-IR absorption).", "Measured on Cr2O3 (R-3c): volume 9.64 Å³/atom (diffraction).", "Measured on Cr2O3 (R-3c): volume 9.62 Å³/atom (diffraction).", "Measured on Cr2O3 (R-3c): volume 9.66 Å³/atom (diffraction)."], "structure": {"cell": {"a": 7.188, "b": 5.031, "c": 5.207}, "sites": [["Cr", "8d", 0.1048, 0.2497, 0.0355], ["O", "4c", 0, 0.5524, 0.25], ["O", "8d", 0.152, 0.1083, 0.3952]], "relaxed_in": "r²SCAN+U (U = 1 eV on Cr)", "before_relaxation": {"source": "a calculated one from the Alexandria database", "space_group": "Pbcn", "cell": {"a": 7.32, "b": 5.136, "c": 5.302}, "sites": [["Cr", "8d", 0.1065, 0.2498, 0.0327], ["O", "4c", 0, 0.5495, 0.25], ["O", "8d", 0.1512, 0.1081, 0.3934]]}}, "notes_on_the_results": {"notes": ["Through its 6 O, Cr shares a face with 1 Cr, edges with 2 Cr, and corners with 11 Cr (Cr–O–Cr 110 to 131°).", "The crystal lies 50 meV per atom above another structure of this formula, a measured one (COD 9015000) in space group R-3c. That structure has a formation energy of −2.375 eV per atom and 9.7 Å³ per atom, and is listed with 10 atoms in its primitive cell. On its own mesh of k-points, that structure's gap is 3.1 eV in r²SCAN+U (a full calculation may find another magnetic order, and a gap that differs by about 1 eV).", "Occupations of the d shells' natural orbitals, out of 1 for each spin, with U = 1 eV on Cr: Cr, majority 0.98 × 2, 0.97, 0.32, 0.31 and minority 0.24 × 2, 0.10, 0.08 × 2.", "The band gap is indirect, from the zone-boundary point k = (0, 0.5, 0.5) to a point near k = (0, 0.46, 0.19). The least direct gap lies at a point near k = (0, 0.48, 0.3). Here k is in the reciprocal axes of the conventional cell."]}, "run_times": {"relaxation_and_ground_state": ["The learned potential PET-OMat, first guess at the structure, which DFT may not use (20 atoms): 11 s on 4 vCPUs (AMD EPYC).", "r²SCAN+U single point, 17 runs (20 atoms): from 9 s (72 k-points, light settings) to 30 s (72 k-points, spin-polarised, light settings) on 4 vCPUs (AMD EPYC), summing to 5.8 min.", "r²SCAN+U single point, 19 runs (spin-polarised): from 9 s (20 atoms, 72 k-points, light settings) to 17 s (20 atoms, 200 k-points) on 16 vCPUs (AMD EPYC), summing to 4.1 min.", "r²SCAN+U relaxation, 4 runs (20 atoms, 72 k-points, spin-polarised): from 16 s to 29 s (both of those: 5 steps) on 16 vCPUs (AMD EPYC), summing to 79 s.", "r²SCAN+U single point with band energies, 4 runs (20 atoms, 200 k-points, spin-polarised): from 17 s (bands at 10 k-points) to 30 s (bands at 92 k-points) on 16 vCPUs (AMD EPYC), summing to 94 s.", "Together these used 2.3 vCPU-hours."]}}